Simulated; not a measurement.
{"formula": "KGeBS4", "space_group": "P2_1", "property": "electric field gradients and quadrupole couplings", "method": {"name": "r²SCAN", "program": "dft", "known_error": "In our tests on 74 crystals, 83 quadrupole couplings of various elements lay typically 10% from the measured ones, and within 25% four times in five, though small ones can be far off."}, "notes": ["The gradients are for atoms at rest. Vzz is the tensor's principal value of largest size. A coupling is the size of eQVzz/h, for the isotope's tabulated quadrupole moment Q (Stone, IAEA, INDC(NDS)-0833, 2021). A site's number counts its element's sites in the structure's order.", "The remaining notes are on the crystal's structure and ground state.", "The gap in r²SCAN is typically 20 to 30% too narrow, by our tests."], "caution": "Some of these results are doubtful; see the notes after them.", "structure": {"cell": {"a": 6.487, "b": 15.308, "c": 7.106, "beta": 109.93}, "sites": [["K", "2a", 0.043, 0, 0.1507], ["K", "2a", 0.4488, 0.1991, 0.8146], ["Ge", "2a", 0.0774, 0.3186, 0.2933], ["Ge", "2a", 0.3486, 0.514, 0.4863], ["B", "2a", 0.2014, 0.6806, 0.5401], ["B", "2a", 0.413, 0.8626, 0.711], ["S", "2a", 0.0643, 0.1829, 0.3896], ["S", "2a", 0.1243, 0.6123, 0.2893], ["S", "2a", 0.1998, 0.3976, 0.5756], ["S", "2a", 0.2558, 0.8594, 0.9008], ["S", "2a", 0.2872, 0.3383, 0.1083], ["S", "2a", 0.3032, 0.7895, 0.4814], ["S", "2a", 0.3771, 0.9836, 0.6178], ["S", "2a", 0.4217, 0.6065, 0.7391]], "relaxed_in": "r²SCAN", "starting_structure": "a guess, made by putting other elements into another crystal's structure, and relaxing or resizing it with learned potentials"}, "values": {"sites": {"K1": {"Vzz_1e21_V_per_m2": -0.93, "asymmetry": 0.9, "isotope": "39K", "quadrupole_coupling_size_MHz": 1.35, "highest_NQR_line_MHz": 0.762}, "K2": {"Vzz_1e21_V_per_m2": -0.73, "asymmetry": 0.37, "isotope": "39K", "quadrupole_coupling_size_MHz": 1.07, "highest_NQR_line_MHz": 0.545}, "Ge1": {"Vzz_1e21_V_per_m2": -3.06, "asymmetry": 0.99, "isotope": "73Ge", "quadrupole_coupling_size_MHz": 14.5, "highest_NQR_line_MHz": 2.22}, "Ge2": {"Vzz_1e21_V_per_m2": -3.71, "asymmetry": 0.81, "isotope": "73Ge", "quadrupole_coupling_size_MHz": 17.6, "highest_NQR_line_MHz": 2.77}, "B1": {"Vzz_1e21_V_per_m2": -0.56, "asymmetry": 0.38, "Vzz_axis": "towards a neighbouring S", "isotope": "11B", "quadrupole_coupling_size_MHz": 0.554, "highest_NQR_line_MHz": 0.283}, "B2": {"Vzz_1e21_V_per_m2": -0.49, "asymmetry": 0.17, "Vzz_axis": "towards a neighbouring S", "isotope": "11B", "quadrupole_coupling_size_MHz": 0.478, "highest_NQR_line_MHz": 0.24}, "S1": {"Vzz_1e21_V_per_m2": -15.4, "asymmetry": 0.89, "isotope": "33S", "quadrupole_coupling_size_MHz": 25.9, "highest_NQR_line_MHz": 14.6}, "S2": {"Vzz_1e21_V_per_m2": -15.3, "asymmetry": 0.66, "isotope": "33S", "quadrupole_coupling_size_MHz": 25.7, "highest_NQR_line_MHz": 13.8}, "S3": {"Vzz_1e21_V_per_m2": -17.4, "asymmetry": 0.48, "isotope": "33S", "quadrupole_coupling_size_MHz": 29.1, "highest_NQR_line_MHz": 15.1}, "S4": {"Vzz_1e21_V_per_m2": -15.6, "asymmetry": 0.75, "isotope": "33S", "quadrupole_coupling_size_MHz": 26.1, "highest_NQR_line_MHz": 14.2}, "S5": {"Vzz_1e21_V_per_m2": -15.6, "asymmetry": 0.95, "isotope": "33S", "quadrupole_coupling_size_MHz": 26.2, "highest_NQR_line_MHz": 14.9}, "S6": {"Vzz_1e21_V_per_m2": -14.4, "asymmetry": 0.86, "isotope": "33S", "quadrupole_coupling_size_MHz": 24.2, "highest_NQR_line_MHz": 13.5}, "S7": {"Vzz_1e21_V_per_m2": -15.8, "asymmetry": 0.95, "isotope": "33S", "quadrupole_coupling_size_MHz": 26.4, "highest_NQR_line_MHz": 15.1}, "S8": {"Vzz_1e21_V_per_m2": -15.2, "asymmetry": 0.7, "isotope": "33S", "quadrupole_coupling_size_MHz": 25.5, "highest_NQR_line_MHz": 13.8}}}, "ground_state": {"method": "r²SCAN", "program": "dft", "energy_above_hull_meV_per_atom": 0, "magnetic_order": "none"}, "notes_on_the_results": {"notes": ["By Löwdin's projections, B1's p orbital along the axis of Vzz holds 0.80 electrons, and the two across it 0.74 each on average; B2's p orbital along the axis of Vzz holds 0.79 electrons, and the two across it 0.75 each on average. These counts move charge from anions to cations, so they compare only between sites with like neighbours, and to about 0.03 electron. In our tests an imbalance of under 0.2 electron followed the gradient poorly.", "Where the asymmetry is near 1, Vzz's sign and axis say little."]}, "run_times": {"this_property": ["r²SCAN single point with electric field gradients (28 atoms, 60 k-points): 23 s on 16 vCPUs (Intel Xeon).", "r²SCAN single point (28 atoms, 60 k-points): 41 s on 16 vCPUs (Intel Xeon).", "Together these used 17 vCPU-minutes."]}}